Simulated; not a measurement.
{"formula": "SrAgBiS3", "space_group": "P2_1/m", "property": "relaxed structure and formation energy", "method": {"name": "r²SCAN+rVV10", "program": "dft", "known_error": "On compounds with a large volume per atom in our tests, it missed measured formation enthalpies by 0.06 eV per atom and volumes by 1.7% on average. Its competing phases and elements may have used any of our builds. Put on one zero, their energies agreed within 0.13 meV per atom in nine of ten, but about one magnetic run in fifty ended in another state."}, "notes": ["A learned potential took the relaxation's first steps, and DFT finished it. No distortion of lower symmetry was looked for, except any that an order of spins or orbitals brings, so the crystal may be unstable against one.", "The values with spin–orbit coupling rest on a further run, with no atom moved. All the others leave it out. In our tests on four compounds of Pb, formation energies lay 0.12 eV per atom below measured enthalpies on average without the coupling, and 0.03 below with it.", "The hull is built from a list of measured and predicted phases of these elements, in the same method. Most of those were relaxed by a learned potential and then loosely by DFT, which in a few left the potential's cell as it was.", "In our tests the cohesive energies of 22 transition metals missed by 0.4 eV per atom on average, and a compound carries its elements' errors in proportion.", "Without spin–orbit coupling, which lowers free atoms of Tl, Pb, Bi and Po, the cohesive energy is too high.", "A label such as S1 counts that element's sites, in the structure's order.", "Our list of phases has no other structure of this formula, so none was compared.", "r²SCAN+rVV10 puts Cu's and Ag's filled d levels too high, so such a compound's gap is typically 0.6 to 1.1 eV too narrow, and can close.", "With spin–orbit coupling a gap in r²SCAN+rVV10 is usually too narrow, so it needn't be nearer the real one than the gap without."], "structure": {"cell": {"a": 8.283, "b": 4.062, "c": 8.935, "beta": 103.72}, "sites": [["Ag", "2e", 0.0939, 0.25, 0.0869], ["Sr", "2e", 0.193, 0.25, 0.7397], ["Bi", "2e", 0.6734, 0.25, 0.6624], ["S", "2e", 0.0985, 0.25, 0.3774], ["S", "2e", 0.5682, 0.25, 0.3445], ["S", "2e", 0.7528, 0.25, 0.9973]], "relaxed_in": "r²SCAN+rVV10", "before_relaxation": {"source": "a calculated one from the Alexandria database", "space_group": "P2_1/m", "cell": {"a": 8.413, "b": 4.097, "c": 8.999, "beta": 103.09}, "sites": [["Ag", "2e", 0.0951, 0.25, 0.0887], ["Sr", "2e", 0.1888, 0.25, 0.7384], ["Bi", "2e", 0.6711, 0.25, 0.6627], ["S", "2e", 0.1025, 0.25, 0.3788], ["S", "2e", 0.5699, 0.25, 0.3458], ["S", "2e", 0.7567, 0.25, 0.9991]]}}, "values": {"formation_energy_eV_per_atom": -1.016, "energy_above_hull_meV_per_atom": 41, "cohesive_energy_eV_per_atom": 3.83, "band_gap_eV": 1.46, "gap_is_direct": false, "least_direct_gap_eV": 1.51, "density_g_per_cm3": 5.69, "volume_Å3_per_atom": 24.33, "magnetic_order": "none", "formation_energy_with_spin_orbit_eV_per_atom": -0.956, "band_gap_with_spin_orbit_eV": 0.83, "least_direct_gap_with_spin_orbit_eV": 0.89, "dimensions_of_bonding": 3, "is_polar": false, "nearest_neighbours_Å": {"Ag–S": 2.59, "Bi–S": 2.77, "Sr–S": 3.05}, "neighbours": {"Ag": "4 S (1 at 2.59, 2 at 2.60 and 1 at 2.75 Å), 2 Ag at 2.79 Å and 2 Bi at 3.29 Å [AgS₄ tetrahedron, angles 94 to 117°]", "Sr": "7 S (2 at 3.05, 2 at 3.06 and 3 at 3.14 Å)", "Bi": "6 S at 2.77 to 2.91 Å and 2 Ag at 3.29 Å [BiS₆ octahedron, angles 86 to 98°]", "S1": "1 Ag at 2.59 Å, 2 Bi at 2.85 Å and 3 Sr at 3.14 Å", "S2": "3 Bi (1 at 2.77 and 2 at 2.84 Å) and 2 Sr at 3.05 Å", "S3": "3 Ag (2 at 2.60 and 1 at 2.75 Å), 1 Bi at 2.91 Å and 2 Sr at 3.06 Å"}, "shortest_distances_of_other_pairs_Å": {"Ag–Sr": 3.39}, "lowest_mixture_of_other_formulas": [{"formula": "Sr4Bi6S13", "space_group": "P2_1/m", "share_of_atoms": 0.639, "formation_energy_eV_per_atom": -1.178, "structure_is_by_analogy": true}, {"formula": "Ag2S", "space_group": "P2_1/c", "share_of_atoms": 0.25, "formation_energy_eV_per_atom": -0.107, "structure_is_from": "the Materials Project"}, {"formula": "SrS", "space_group": "Fm-3m", "share_of_atoms": 0.111, "formation_energy_eV_per_atom": -2.489, "structure_is_from": "the Materials Project"}], "energy_above_that_mixture_meV_per_atom": 41}, "notes_on_the_results": {"notes": ["Through its 4 S, Ag shares edges with 2 Ag, 3 Sr and 2 Bi, and corners with 2 Ag (Ag–S–Ag 103°), 3 Sr and 1 Bi. Through its 7 S, Sr shares faces with 2 Sr, edges with 3 Ag, 2 Sr and 4 Bi, and corners with 3 Ag and 6 Bi. Through its 6 S, Bi shares edges with 2 Ag, 4 Sr and 4 Bi, and corners with 1 Ag and 6 Sr.", "The formation energy is relative to fcc Ag, fcc Sr (ferromagnetic in r²SCAN+rVV10, unlike the real metal; the moments lower that metal by about 8 meV per Sr atom), rhombohedral Bi and orthorhombic S₈.", "No moments survive from a start with parallel spins.", "The band gap is indirect, from the zone-boundary point k = (0, 0, 0.5) to the zone-boundary point k = (0.5, 0, −0.5). The least direct gap lies at the zone-boundary point k = (0.5, 0, −0.5). Here k is in the reciprocal axes of the conventional cell."]}, "run_times": {"relaxation_and_ground_state": ["The learned potential PET-MAD, first guess at the structure, which DFT may not use (12 atoms): 13 s on 4 vCPUs (AMD EPYC).", "r²SCAN+rVV10 single point, 2 runs (12 atoms): 10 s (24 k-points) and 17 s (36 k-points, spin-polarised) on 4 vCPUs (AMD EPYC).", "r²SCAN+rVV10 single point (12 atoms, 144 k-points): 8 s on 16 vCPUs (AMD EPYC).", "r²SCAN+rVV10 relaxation (12 atoms, 36 k-points, 7 steps): 11 s on 16 vCPUs (AMD EPYC).", "r²SCAN+rVV10 single point with band energies, 2 runs (12 atoms, 36 k-points): 8 s (bands at 43 k-points) and 11 s (bands at 94 k-points) on 16 vCPUs (AMD EPYC).", "r²SCAN+rVV10 single point with band energies (12 atoms, 36 k-points, bands at 11 k-points): 12 s on 4 vCPUs (AMD EPYC).", "r²SCAN+rVV10+SOC single point with band energies, 2 runs (12 atoms, 24 k-points): 12 s (bands at 14 k-points) and 14 s (with a search for the band edges over many further k-points) on 16 vCPUs (AMD EPYC).", "Together these used 21 vCPU-minutes."]}}